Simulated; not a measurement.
{"formula": "Sc5Ni2Cu", "space_group": "I4/mcm", "property": "plasma frequency and Fermi velocity", "method": {"name": "r²SCAN", "program": "The DFT code and BoltzTraP2 26.3.1", "known_error": "In our tests on 28 metals, its plasma frequencies missed the measured ones by 13% in the median and were mostly too high, most of all in the magnets Fe and FeSn, at 1.7 and 2.6 times the measured."}, "notes": ["BoltzTraP2 interpolated the bands from 452 irreducible k-points. The sums over the Fermi surface are at 300 K, without spin–orbit coupling. The plasma frequency is Drude's, unscreened. All electrons are taken to have one mean free path λ, which isn't calculated. Correlations that make electrons heavier are left out.", "These are the figures of the magnetic order that is given, and can change much with that order."], "caution": "The crystal's structure or ground state is in some doubt; see the notes after the results.", "structure": {"cell": {"a": 7.114, "c": 11.722}, "sites": [["Sc", "4c", 0, 0, 0], ["Sc", "16l", 0.1608, 0.6608, 0.1414], ["Ni", "8h", 0.3704, 0.8704, 0], ["Cu", "4a", 0, 0, 0.25]], "relaxed_in": "r²SCAN", "starting_structure": "a calculated one from the Alexandria database"}, "values": {"plasma_frequency_eV": 1.96, "rms_fermi_velocity_1e5_m_per_s": 1.77, "resistivity_times_mean_free_path_1e-16_ohm_m2": 25.1, "lowest_plasma_frequency_eV": 1.8, "highest_plasma_frequency_eV": 2.24, "resistivity_times_mean_free_path_along_best_axis_1e-16_ohm_m2": 20.7, "resistivity_times_mean_free_path_along_worst_axis_1e-16_ohm_m2": 28.1, "spin_polarisation_of_current_percent": -2}, "ground_state": {"method": "r²SCAN", "program": "dft", "energy_above_hull_meV_per_atom": 34, "magnetic_order": "ferromagnetic", "kind_of_order_is_decided_in_this_method": false}, "notes_on_the_results": {"notes": ["The plasma frequency is 1.80 eV in the ab plane and 2.24 along c, with a root mean square of 1.96.", "The resistivity times λ is 28.1 × 10⁻¹⁶ Ω m² in the ab plane and 20.7 along c, with a harmonic mean of 25.1.", "The mean plasma frequency is 1.37 eV for the majority spin and 1.40 eV for the minority spin, which add in squares. In these sums the two spins have 0.47 and 0.40 states per eV and atom, with root-mean-square velocities of 1.69 and 1.86 × 10⁵ m/s. With one relaxation time, the current's spin polarisation is 2%, in favour of the minority spin.", "The remaining notes are on the crystal's structure and ground state.", "The magnetic order is undecided, since the lowest states are too close to rank with confidence. DFT often gives a metal weak moments that the real one lacks, so this one's may not be real."]}, "run_times": {"this_property": ["r²SCAN single point with band energies, 8 runs (16 atoms, 7×7×7 k-mesh, spin-polarised): from 44 s (bands at 75 k-points) to 1.7 min (bands at 320 k-points) on 16 vCPUs (AMD EPYC), summing to 9.6 min.", "BoltzTraP2, band interpolation and Boltzmann transport, 4 runs (16 atoms): from 6 s (24 bands, 75 irreducible k-points) to 13 s (24 bands, 452 irreducible k-points) on 4 vCPUs (AMD EPYC), summing to 33 s.", "Together these used 2.6 vCPU-hours."]}}